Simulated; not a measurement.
{"formula": "Cs2RbUCl6", "space_group": "Pmmn", "property": "magnetic ordering temperature, exchange couplings and magnons", "method": {"name": "r²SCAN+U (U = 1 eV on uranium) fit to collinear orders' energies, with a classical Monte Carlo", "program": "The DFT code and UppASD 6.0.2", "known_error": "Our tests had too few crystals with such spins to give its error."}, "notes": ["These values belong to the calculated collinear order, which may well not be the real one, and another order would have others.", "The couplings are from the energies of collinear orders, with the relaxed crystal held. 13 runs were made, in cells of up to 40 atoms. The k-meshes have 8 to 18 points.", "The remaining notes are on the crystal's structure and ground state.", "The ground state's moments on uranium are the spins alone, without the orbital moments that spin–orbit coupling brings. The real moments on uranium, and their order, may be quite different, or they may vanish.", "In our tests on UO₂, CeO₂ and CeF₃, the gap in r²SCAN+U was about 1 to 3 eV too narrow (against the measured gaps in Chen and Kaltsoyannis, J. Phys. Chem. C 126, 11426, 2022; Lukens et al., Chemical Science, 2023; and Itoh et al., Journal of Luminescence, 2009).", "With spin–orbit coupling a gap in r²SCAN+U is usually too narrow, so it needn't be nearer the real one than the gap without.", "r²SCAN+U can choose the wrong magnetic order, or give one to a crystal that really has none."], "caution": "The crystal's structure or ground state is in some doubt; see the notes after the results.", "values": {"curie_temperature_K": null}, "structure": {"origin_choice": 2, "cell": {"a": 7.889, "b": 11.644, "c": 8.949}, "sites": [["Cs", "4e", 0.25, 0.0368, 0.1834], ["Rb", "2a", 0.25, 0.25, 0.6987], ["U", "2b", 0.25, 0.75, 0.7931], ["Cl", "4e", 0.25, 0.513, 0.7989], ["Cl", "4f", 0.0146, 0.25, 0.4062], ["Cl", "4f", 0.5099, 0.25, 0.9797]], "relaxed_in": "r²SCAN+U (U = 1 eV on uranium)", "starting_structure": "a calculated one from the Alexandria database"}, "ground_state": {"method": "r²SCAN+U", "program": "dft", "energy_above_hull_meV_per_atom": 29, "magnetic_order": "ferromagnetic", "kind_of_order_is_decided_in_this_method": false}, "notes_on_the_results": {"notes": ["Because of the f moments of U, none of the figures below is given as a value.", "They are fitted to E = −Σ J e·e over pairs of unit vectors, so a positive J favours parallel spins. There are 4 couplings, out to 8.9 Å, which take in those of longer bonds. Of the couplings, 2 are too small to tell from none, and taken as none. The fit misses the energies by 0.00 meV per spin, where those energies span 0.02 meV per spin. The spins are U 3.0 μB, by the orders' net moments. Spin–orbit coupling is left out, and the functional describes the f moments of U badly, so what follows may be far from the truth.", "No coupling reaches 0.01 meV, so its spins are as good as free, and there are no values.", "The remaining notes are on the crystal's structure and ground state.", "The magnetic order is undecided, since the lowest states are too close to rank with confidence. The spins lie 7.9 Å or more apart and hardly couple, so they would be paramagnetic at all but the lowest temperatures."]}, "run_times": {"this_property": ["r²SCAN+U single point, 2 runs (20 atoms, 18 k-points, spin-polarised): 2.0 to 2.9 min each on 4 vCPUs (Intel Xeon).", "r²SCAN+U single point, 11 runs (40 atoms, spin-polarised): from 50 s to 1.8 min (both of those: 8 k-points) on 16 vCPUs (Intel Xeon), summing to 13 min.", "Together these used 3.8 vCPU-hours."]}}